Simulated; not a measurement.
{"formula": "KBPO4F", "space_group": "Cc", "property": "Seebeck coefficient against doping and temperature", "of": {"carriers": "holes"}, "method": {"name": "Boltzmann equation at a constant relaxation time, on r²SCAN's bands with spin–orbit coupling", "program": "Our DFT code and BoltzTraP2 26.3.1", "known_error": "In our only tests with gaps over 1 eV in r²SCAN, on three oxides and TiCoSb, whose gaps reach 2.2 eV, it fell short of all 14 measured coefficients, typically by a third. Our checks add no k-points between the lines that a note describes, so a value can occasionally be off by several times what they show, above all where many bands cross near an edge, as in a supercell."}, "notes": ["Each mass is that of one parabolic band with as many holes and the same conductivity or Seebeck coefficient.", "The values without an axis are for grains of all orientations side by side. In so low a symmetry the axes are the conductivity's principal ones, which are found anew at each doping and temperature.", "While one sign of carrier conducts, the coefficient depends on how the relaxation time changes with energy, and not on its length. The second set of values has scattering in proportion to the density of states, which in doped crystals missed measurements by more, nearly always falling short, and sometimes had the wrong sign.", "Doping only moves the Fermi level in the static crystal's bands, which is crude at 10²¹ per cm³. Phonon drag and polarons are left out, and whether the crystal can be so doped or so heated isn't calculated.", "The remaining notes are on the crystal's structure and ground state.", "The gap in r²SCAN is typically 20 to 30% too narrow, by our tests."], "caution": "Some of these results are doubtful; see the notes after them.", "values": {"net_doping_per_cm3": [1e+18, 1e+19, 1e+20, 1e+21], "seebeck_coefficient_microvolt_per_K": {"300 K": [828, 630, 431, 231], "600 K": [866, 668, 469, 270], "900 K": [895, 696, 498, 299]}, "seebeck_coefficient_with_scattering_by_density_of_states_microvolt_per_K": {"300 K": [822, 624, 425, 227], "600 K": [890, 692, 494, 296], "900 K": [926, 727, 529, 331]}, "seebeck_coefficient_by_axis_microvolt_per_K": {"best conducting": {"300 K": [815, 617, 418, 218], "600 K": [862, 664, 465, 266], "900 K": [900, 702, 503, 305]}, "second": {"300 K": [827, 628, 430, 229], "600 K": [866, 668, 469, 270], "900 K": [894, 695, 497, 298]}, "third": {"300 K": [875, 676, 477, 274], "600 K": [877, 678, 480, 278], "900 K": [882, 684, 485, 284]}}, "conductivity_over_relaxation_time_1e18_per_ohm_m_s": {"300 K": [0.00083, 0.0083, 0.082, 0.78], "600 K": [0.00049, 0.0049, 0.049, 0.47], "900 K": [0.00037, 0.0037, 0.037, 0.36]}, "conductivity_over_relaxation_time_by_axis_1e18_per_ohm_m_s": {"best conducting": {"300 K": [0.0014, 0.014, 0.13, 1.2], "600 K": [0.00075, 0.0075, 0.074, 0.71], "900 K": [0.00057, 0.0057, 0.057, 0.55]}, "second": {"300 K": [0.00073, 0.0073, 0.073, 0.69], "600 K": [0.00043, 0.0043, 0.043, 0.41], "900 K": [0.00033, 0.0033, 0.033, 0.32]}, "third": {"300 K": [0.0004, 0.004, 0.04, 0.4], "600 K": [0.0003, 0.003, 0.03, 0.29], "900 K": [0.00023, 0.0023, 0.023, 0.22]}}, "fermi_level_below_the_valence_band_top_eV": {"300 K": [-0.21, -0.15, -0.09, -0.03], "600 K": [-0.46, -0.34, -0.22, -0.1], "900 K": [-0.71, -0.54, -0.36, -0.17]}, "conductivity_mass_in_electron_masses": {"300 K": [34, 34, 34, 36], "600 K": [57, 57, 58, 60], "900 K": [75, 75, 76, 78]}, "seebeck_mass_in_electron_masses": {"300 K": [13, 13, 13, 12], "600 K": [9.0, 9.0, 8.9, 8.6], "900 K": [7.4, 7.4, 7.4, 7.2]}, "highest_power_factor_over_relaxation_time_1e10_W_per_m_K2_s": {"300 K": 4.1, "600 K": 3.4, "900 K": 3.2}, "doping_at_that_power_factor_per_cm3": {"300 K": 1e+21, "600 K": 1e+21, "900 K": 1e+21}, "seebeck_coefficient_at_that_power_factor_microvolt_per_K": {"300 K": 231, "600 K": 270, "900 K": 299}, "gap_of_these_bands_eV": 7.08}, "structure": {"cell": {"a": 4.303, "b": 7.906, "c": 12.104, "beta": 90.33}, "sites": [["K", "4a", 0, 0.1511, 0], ["B", "4a", 0.096, 0.1602, 0.6992], ["P", "4a", 0.089, 0.4832, 0.7798], ["O", "4a", 0.2401, 0.3203, 0.7312], ["O", "4a", 0.3383, 0.0315, 0.6915], ["O", "4a", 0.3538, 0.3824, 0.2774], ["O", "4a", 0.4724, 0.0308, 0.3946], ["F", "4a", 0.4706, 0.3261, 0.0907]], "relaxed_in": "r²SCAN", "starting_structure": "a calculated one from the Materials Cloud three-dimensional crystals database, as copied in the data set Massive Atomic Diversity"}, "ground_state": {"method": "r²SCAN", "program": "our DFT code", "energy_above_hull_meV_per_atom": 0, "magnetic_order": "none"}, "notes_on_the_results": {"notes": ["The holes are so heavy that they may hop rather than move in bands, which the calculation assumes.", "The bands have a gap of 7.08 eV, against a gap of 7.08 eV without spin–orbit coupling.", "The sums count the calculated bands' states within 1.2 eV of the band edges, with BoltzTraP2's limit on the Fermi function's argument (fd._FD_XMAX) set to 60. For the second set, our script finds the mean squared velocity at each energy in bins of 0.005 meV, on up to eight randomly shifted k-meshes.", "BoltzTraP2 interpolated the bands from 471 k-points that symmetry leaves distinct, and misses further points near the edges by about 1 meV. The crystal's lattice planes lie up to 12.1 Å apart, so each k-point near a band edge was put on a line of 12 across the zone, at right angles to those planes. As a check, the sums were repeated with lines of half as many, and with a Fourier series that is smoother from one line to the next, each time with other random shifts. That changes the given tables of Seebeck coefficients and conductivities by 5% or less, with a coefficient's size taken as at least 86 μV/K and at most 500.", "The highest power factor is sought among the dopings of 10¹⁷ to 10²¹ per cm³ that give the coefficient the carriers' own sign, and leave the Fermi level within 0.5 eV of the gap. At 300, 600 and 900 K it is still rising at one of those limits.", "The remaining notes are on the crystal's structure and ground state.", "An estimate puts this formula's other structure higher. It rests on a stored DFT result in VASP's r²SCAN, shifted by a fit to the scale of our DFT code's r²SCAN. Only the shift depends on a structure that a learned potential relaxed."]}, "run_times": {"this_property": ["Our DFT code, r²SCAN+SOC single point with band energies, 3 runs (16 atoms, 48 k-points): from 20 s (bands at 70 k-points) to 55 s (bands at 72 k-points) on 16 vCPUs, summing to 1.8 min.", "Our DFT code, r²SCAN+SOC single point with band energies, 2 runs (16 atoms, 48 k-points, bands at 172 k-points): 2.2 to 2.6 min each on 16 vCPUs (Intel Xeon).", "BoltzTraP2, band interpolation and Boltzmann transport, 3 runs (16 atoms, 16 bands): from 31 s (300 irreducible k-points) to 33 s (471 irreducible k-points) on 4 vCPUs (AMD EPYC), summing to 96 s.", "Together these used 1.9 vCPU-hours."]}}